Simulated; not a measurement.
{"material": "amorphous In₇₈Ga₁₃Hf₉ oxide", "nominal_atomic_percent": {"Ga": 5.11, "Hf": 3.54, "In": 30.65, "O": 60.71}, "how_its_cells_were_made": "The learned potential PET-MAD-S 1.6 cooled 6 melts of about 100 atoms (starting temperature 3000 to 3400 K) at 66 to 680 K/ps, with its pressure corrected to DFT's, to 45% of their starting temperature, and then to 300 K in a few ps. VASP, in r²SCAN+rVV10 without spin, then relaxed each glass's atoms and volume at 0 K. Springs kept the hot anions from pairing. So fast a quench leaves more disorder than a real glass has, and the composition may really crystallise or unmix.", "cell": "Number 6 of 6. One cell's values scatter about the glass's.", "atoms_in_the_cell": {"Ga": 5, "Hf": 3, "In": 31, "O": 60}, "structure": {"method": "A learned potential's quench, last relaxed in r²SCAN+rVV10 by our DFT code.", "cubic_cell_side_angstrom": 10.991, "positions_angstrom": {"Ga": [[8.87, 9.42, 4.91], [4.33, 4.62, 1.99], [1.84, 9.01, 9.86], [5.93, 8.7, 5.41], [6.7, 10.51, 10.53]], "Hf": [[0.51, 7.65, 5.19], [5.99, 4.03, 5.61], [5.54, 6.84, 0.1]], "In": [[8.72, 7.67, 0.07], [8.16, 6.56, 3.21], [3.18, 10.16, 4.39], [5.43, 1.83, 3.19], [8.76, 0.55, 1.85], [7.9, 4.26, 0.45], [3.54, 7.02, 7.27], [2.11, 6.24, 10.56], [0.3, 8.86, 2.06], [2.79, 4.79, 4.89], [6.84, 8.78, 8.18], [6.89, 5.4, 8.51], [0.6, 2.19, 3.93], [6.26, 0.74, 6.76], [3.76, 4.07, 8.27], [9.49, 5.06, 6.23], [3.24, 7.47, 2.61], [8.69, 2.33, 8.98], [10.83, 4.69, 9.82], [0.04, 5.49, 2.5], [8.32, 3.34, 3.38], [3.67, 10.43, 1.15], [9.89, 7.81, 8.13], [3.92, 0.61, 9.05], [8.99, 1.43, 5.5], [10.04, 10.67, 9.97], [0.68, 10.52, 6.97], [6.16, 9.08, 2.53], [5.44, 2.66, 0.03], [3.43, 1.79, 5.9], [0.76, 2.52, 7.57]], "O": [[4.95, 5.82, 9.22], [10.16, 3.84, 7.93], [4.66, 8.52, 4.09], [8.14, 1.27, 7.32], [7.49, 6.11, 10.4], [10.27, 6.7, 9.84], [6.19, 8.6, 10.17], [2.33, 9.56, 2.56], [10.02, 9.15, 6.42], [2.35, 0.86, 7.59], [0.42, 9.42, 8.79], [4.54, 5.18, 6.56], [3.85, 2.59, 9.67], [10.46, 9.0, 3.98], [6.87, 2.22, 4.82], [1.22, 4.14, 3.67], [9.9, 6.21, 4.42], [5.12, 2.55, 7.08], [8.18, 0.71, 10.39], [1.48, 8.1, 0.41], [4.87, 10.89, 2.84], [4.38, 3.21, 4.51], [0.08, 1.25, 5.89], [10.63, 1.16, 8.68], [5.18, 0.53, 0.05], [6.91, 3.41, 9.65], [2.84, 7.68, 9.08], [2.66, 10.57, 10.34], [9.53, 3.32, 10.62], [7.21, 9.8, 6.26], [7.45, 10.01, 1.25], [9.65, 3.36, 5.02], [2.31, 3.48, 6.57], [1.89, 4.81, 9.02], [3.71, 6.06, 0.87], [0.85, 5.02, 0.67], [10.85, 6.55, 6.8], [1.26, 7.12, 3.24], [8.49, 0.03, 4.05], [7.55, 4.35, 6.87], [4.02, 5.68, 3.43], [10.39, 10.43, 0.99], [7.17, 2.28, 1.87], [6.85, 7.23, 1.67], [9.73, 7.39, 1.81], [2.35, 1.13, 4.22], [1.8, 9.24, 5.75], [4.2, 2.81, 1.75], [8.98, 4.86, 2.12], [5.24, 8.08, 6.96], [8.71, 9.09, 9.47], [4.54, 8.46, 1.21], [7.43, 8.3, 4.22], [4.61, 0.04, 5.69], [7.93, 7.03, 7.62], [7.02, 4.94, 4.14], [5.86, 4.75, 0.91], [9.93, 2.02, 2.72], [2.31, 6.65, 5.68], [5.83, 10.76, 8.62]]}}, "density": {"method": "The volume that VASP's r²SCAN+rVV10 gave after the learned potential's quench.", "known_error": "It was 4% from the measured density (root mean square) in 45 oxide glasses and dense films.", "g_per_cm3": 6.76}, "thermal_conductivity": {"method": "Calculated by the harmonic theory of Allen and Feldman, in r²SCAN+rVV10 without spin, by our plane-wave PAW DFT code. That relaxed the cell's atoms again at its volume, to 0.003 eV/Å, and found its force constants by perturbation theory, at 500 eV and Γ. They were interpolated to 4×4×4 wavevectors, with the long-ranged forces of the Born charges. A mode's diffusivity sums its couplings to the others by the heat flux, and we gave that sum's delta function a Gaussian's standard deviation of 1 meV, which is four spacings of the lower half of the modes. The modes have Bose–Einstein statistics, and the structure is frozen at every temperature. Anharmonicity, the long free paths of sound waves, any electrons' heat and a film's interfaces are left out.", "known_error": "It usually reads low, and it failed its check on films. For about 55 bulk oxide glasses at room temperature, it gave a median 0.8 of the measured value, and 0.65 to 1.1 for eight in ten. About a quarter of those were measured as diffusivities, which we multiplied by our own heat capacities. For 19 oxide and nitride films the median was 0.8 too, but that range was 0.5 to 1.6, and it predicted the changes between one laboratory's films no better than assuming none. In–Zn and In–Ga–Zn oxides read 0.45 to 0.75, and no oxide of Hf or Zr could be checked. Other temperatures are nearly unchecked, and the cold values can be much lower still, as Si₃N₄'s was at 100 K.", "at_300_k_w_per_m_k": 0.761, "along_x_y_and_z_at_300_k_w_per_m_k": [0.738, 0.738, 0.806], "by_temperature_w_per_m_k": {"100 K": 0.427, "150 K": 0.559, "200 K": 0.652, "250 K": 0.716, "300 K": 0.761, "400 K": 0.814, "500 K": 0.842, "600 K": 0.859}}, "dielectric_response": {"method": "Perturbation theory in r²SCAN+rVV10 by our DFT code, on a shifted 2×2×2 mesh, with the ions' part from the harmonic modes at Γ. One soft mode can dominate that part in a cell.", "known_error": "These weren't themselves checked against measurements. In 356 oxide cells both constants were a median 2% above those of a method in VASP, whose static constant erred by about 25% against measured oxides. That one was 1.6 to 1.8 times too high for five of nine films with much La or Zr, and only 0.4 to 0.6 of the four highest measured constants, those of Nb₂O₅, SrTa₂O₆, LaLuO₃ and a bismuth borate.", "electronic_dielectric_constant": 4.26, "static_dielectric_constant": 15.6, "mean_born_charges_e": {"Ga": 2.93, "Hf": 4.89, "In": 3.24, "O": -2.16}}, "notes_on_the_results": {"remarks": ["2 of the 6 melts showed Bragg peaks at first, and ended amorphous only when cooled again, faster."]}, "run_times": ["r²SCAN+rVV10 relaxation, perturbation theory with a field and Allen–Feldman sums in our DFT code (99 atoms): 819 s on 16 vCPUs (AMD EPYC)."]}